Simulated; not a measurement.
{"formula": "C5H6N2O2S", "space_group": "P-1", "property": "Bader charges", "method": {"name": "r²SCAN+rVV10, with Bader's analysis of the density", "program": "our DFT code", "known_error": "In our tests on over 100 crystals, our DFT code's and VASP's mean charges of an element differed by 0.01 e in the median, and by about 0.3 e at most, in perchlorates, where our DFT code's match a calculation with all the electrons."}, "notes": ["Sites are numbered by element in the order of the structure's list, and are given only where an element's atoms differ by 0.05 e or more.", "A Bader charge is not an oxidation state: in a salt it's usually smaller, and in an alloy it also counts how the atoms share the space.", "Our own script averages the atoms' charges, and gives any maximum of the density on a bond between two like atoms of a non-metal or metalloid to those atoms.", "The remaining notes are on the crystal's structure and ground state.", "In a crystal of molecules, the gap in r²SCAN+rVV10 was typically 35 to 45% narrower than by G₀W₀ in our tests."], "structure": {"cell": {"a": 4.88, "b": 5.576, "c": 12.061, "alpha": 100.46, "beta": 98.18, "gamma": 94.62}, "sites": [["C", "2i", 0.0211, 0.272, 0.1245], ["C", "2i", 0.0409, 0.6563, 0.7575], ["C", "2i", 0.323, 0.6925, 0.6077], ["C", "2i", 0.3989, 0.016, 0.7674], ["C", "2i", 0.4297, 0.1336, 0.3965], ["H", "2i", 0.1098, 0.0974, 0.1127], ["H", "2i", 0.1675, 0.417, 0.1103], ["H", "2i", 0.1687, 0.7542, 0.9384], ["H", "2i", 0.1564, 0.6998, 0.5377], ["H", "2i", 0.276, 0.789, 0.2888], ["H", "2i", 0.3698, 0.5031, 0.6018], ["O", "2i", 0.0785, 0.5267, 0.3097], ["O", "2i", 0.2768, 0.1454, 0.4677], ["N", "2i", 0.2442, 0.7923, 0.7183], ["N", "2i", 0.4077, 0.9492, 0.3015], ["S", "2i", 0.3703, 0.2132, 0.8835]], "relaxed_in": "r²SCAN+rVV10", "starting_structure": "a measured one from the Crystallography Open Database"}, "values": {"mean_charges_e": {"C": 0.76, "H": 0.18, "O": -1.22, "N": -1.3, "S": 0.16}, "charges_of_unlike_sites_e": {"C1": -0.05, "C2": 1.44, "C3": 0.28, "C4": 0.58, "C5": 1.54, "H1": 0.08, "H2": 0.07, "H3": 0.08, "H4": 0.16, "H5": 0.55, "H6": 0.14, "N1": -1.27, "N2": -1.32}, "mean_basin_volumes_Å3": {"C": 7.3, "H": 5.2, "O": 17.2, "N": 12.7, "S": 31.0}}, "ground_state": {"method": "r²SCAN+rVV10", "program": "our DFT code", "energy_above_hull_meV_per_atom": 174, "magnetic_order": "none"}, "run_times": {"this_property": ["Our DFT code, r²SCAN+rVV10 single point with Bader charges (32 atoms, 144 k-points): 12 s on 16 vCPUs (AMD EPYC)."]}}